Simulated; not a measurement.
{"formula": "HfV2", "space_group": "I4_122", "property": "relaxed structure and ground state", "method": {"name": "SCAN", "program": "VASP 6.6.1", "in_general": "The crystal is relaxed with density functional theory in VASP, a plane-wave PAW code, using SCAN, a meta-GGA functional, with spin. DFT starts from a learned potential's guess (PET-MAD or PET-OMat) where that lies near the starting structure, and from the starting structure too where the guess goes far. A few collinear magnetic orders are tried wherever a moment survives, and the relaxation keeps the starting symmetry unless such an order lowers it. All this is at 0 K, for perfectly ordered crystals, without zero-point energy, spin–orbit coupling, a Hubbard U or long-range dispersion forces. VASP gives the energies, forces and stresses, and our own optimiser moves the atoms and the cell, with the stress corrected for the finite cutoff."}, "values": {"volume_Å3_per_atom": 16.33, "density_g_per_cm3": 9.5, "formation_energy_eV_per_atom": 0.032, "band_gap_eV": 0.0, "magnetic_order": "antiferromagnetic", "net_spin_moment_μB_per_formula_unit": 0.0, "largest_atomic_spin_moment_μB": 0.96}, "structure": {"cell": {"a": 5.364, "c": 6.809}, "sites": [["Hf", "4a", 0, 0, 0], ["V", "8f", 0.5077, 0.25, 0.125]], "relaxed_in": "SCAN", "starting_structure": "a measured one from the Crystallography Open Database", "before_relaxation": {"space_group": "Fd-3m", "origin_choice": 2, "cell": {"a": 7.387}, "sites": [["Hf", "8a", 0.125, 0.125, 0.125], ["V", "16d", 0.5, 0.5, 0.5]]}}, "measured": ["Measured at an unlisted temperature, in space group Fd-3m: a = 7.387 Å (Rapp and Benediktsson, Physics Letters A 74, 449, 1979; COD 1538991). The relaxed volume is 2.8% smaller. The relaxed crystal is less symmetric than the measured one: its cell's shape differs by strains of up to 7.2%, and its atoms are displaced by up to 0.04 Å."], "notes_on_the_results": {"notes": ["Relaxed HfV₂: space group I4_122, which is within 0.1 Å of space group I4_1/amd, 6 atoms in the primitive cell, 16.33 Å³ per atom, 9.50 g/cm³", "The crystal began in space group Fd-3m with 6 atoms in the primitive cell, and lost some of that symmetry.", "Neighbours: Hf has 12 V (4 at 2.88, 4 at 3.08 and 4 at 3.15 Å) and 4 Hf at 3.18 Å. V has 6 V (2 at 2.51, 2 at 2.59 and 2 at 2.68 Å) and 6 Hf (2 at 2.88, 2 at 3.08 and 2 at 3.15 Å) [icosahedron].", "Formation energy: 0.032 eV per atom, from hcp Hf (space group P6_3/mmc) and bcc V (space group Im-3m, ferromagnetic in SCAN, unlike the real metal).", "Magnetism: antiferromagnetic, with no net moment. Spins are parallel out to 2.51 Å, and opposed in all of the V–V pairs at 2.59 Å and in all at 2.68 Å. The moments within atomic spheres, whose radii are about 0.4 of each atom's shortest bond and so grow with it, are V ±0.96 μB.", "This is the lowest state found from seven collinear starts. On the structure relaxed from parallel spins, rougher runs with fewer k-points give the states these energies in meV per V, by the share of V–V pairs that are opposed: half at 2.58 Å and half at 4.47 Å, −11.7; 2/3 at 2.58 Å and 2/3 at 4.47 Å, −11.6; parallel (0.7 μB on V), 0; this order (2/3 at 2.58 Å and 1/3 at 4.47 Å), +6.2. With each relaxed and with the full k-points, this state lies 28 meV per V below parallel spins. The order that is lowest in the list ends 12.2 meV per V above this one. The list leaves out further states, from +7.0 up.", "This order ends lower than in the list, after a relaxation that strains the crystal by up to 7.0%.", "Band gap (SCAN): none, so it is a metal. The density of states at the Fermi level, averaged over about 0.1 eV, is 1.31 per eV per atom."]}, "run_times": {"this_calculation": ["VASP, SCAN single point, 14 runs: from 2.1 min (6 atoms, 6×6×6 k-mesh, light settings) to 28 min (12 atoms, 108 k-points, spin-polarised, light settings) on 4 vCPUs (AMD EPYC), summing to 3.7 h.", "VASP, SCAN single point, 4 runs (spin-polarised): from 11 min (12 atoms, 108 k-points, light settings) to 22 min (12 atoms, 256 k-points) on 16 vCPUs (AMD EPYC), summing to 58 min.", "The learned potential PET-OMat, finite-difference Hessian to precondition DFT's relaxation, 5 runs: from 8 s (6 atoms) to 15 s (12 atoms) on 4 vCPUs, summing to 49 s.", "VASP, SCAN relaxation, 5 runs (spin-polarised): from 13 min (6 atoms, 6×6×6 k-mesh, 3 steps) to 79 min (12 atoms, 96 k-points, 7 steps) on 16 vCPUs, summing to 2.9 h.", "VASP, SCAN single point with band energies (12 atoms, 256 k-points, bands at 88 k-points, spin-polarised): 30 min on 16 vCPUs (AMD EPYC).", "Together these used 85 vCPU-hours."]}}